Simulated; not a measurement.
{"formula": "NiAuSe2", "space_group": "R-3m", "property": "altermagnetism and spin splitting", "method": {"name": "r²SCAN", "program": "dft", "known_error": "Its classing of a given order agreed with a second analysis for all 137 antiferromagnets in our tests, so it is as sure as the calculated order and structure."}, "notes": ["The values leave out spin–orbit coupling.", "The remaining notes are on the crystal's structure and ground state.", "Without a U, r²SCAN can turn an insulating sulfide or selenide with moments into a metal, as r²SCAN did GaV₄S₈ in our tests, though most such metals had no gap in HSE06 either.", "r²SCAN can give a metal moments that are too large, or that the real one lacks, and can choose the wrong order."], "caution": "The crystal's structure or ground state is in some doubt; see the notes after the results.", "structure": {"cell": {"a": 3.58, "c": 22.126}, "sites": [["Ni", "3a", 0, 0, 0], ["Au", "3b", 0, 0, 0.5], ["Se", "6c", 0, 0, 0.3906]], "relaxed_in": "r²SCAN", "starting_structure": "a calculated one from the Alexandria database"}, "values": {"is_altermagnet": false, "largest_spin_moment_within_a_sphere_μB": 0.81}, "ground_state": {"method": "r²SCAN", "program": "dft", "energy_above_hull_meV_per_atom": 24, "magnetic_order": "antiferromagnetic"}, "notes_on_the_results": {"notes": ["In the calculated order, spins are parallel out to 7.16 Å, and opposed in all of the Ni–Ni pairs at 7.66 Å and in all at 8.45 Å. The real crystal's pattern can be another.", "It isn't an altermagnet, since a translation takes one spin's atoms to the other's, which makes the two spins' bands the same at every k-point. None of the orders that were searched is one.", "The remaining notes are on the crystal's structure and ground state.", "The Ni ions lie on a symmetry axis and, by a rough count from the net moment, may have their d level partly filled, and no run started from a Jahn–Teller distortion that alternates from ion to ion. So r²SCAN could have missed a gap that needs such a distortion, or an order of the orbitals or charges."]}}